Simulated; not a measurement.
{"formula": "Na2ZnSiO4", "space_group": "Pc", "property": "lattice thermal conductivity", "of": {"temperature_K": 300}, "method": {"name": "the phonons' Boltzmann equation with three-phonon, four-phonon and isotope scattering, and wave-like tunnelling between branches, on forces from r²SCAN", "program": "The DFT code, phono3py 4.13 and FourPhonon 1.3, with our own scripts for the force constants", "known_error": "In our test of r²SCAN near 300 K on 44 crystals that are bonded in three dimensions, it lay typically 13% above single crystals' measured values and 50% above polycrystals', and one in ten was off by a factor of 2."}, "notes": ["The conductivity is a mean over directions, for the perfect lattice as it is at 0 K, whether or not that survives to this temperature.", "The force constants were fitted to the forces in 142 randomly displaced supercells, with Born charges found by perturbation theory with r²SCAN.", "The strongest bonds set the cubic forces' share, which says little of a loosely held atom.", "The carriers' medians are weighted by the heat that each mode carries, and that of the free path needn't be the product of the other two. These medians follow whichever modes still carry the heat, so more scattering can raise them.", "Branches are counted from the lowest at each wavevector.", "The phonons' mesh has 405 wavevectors, and a listed mode's share of the heat is that of all its equivalent wavevectors together. The modes nearest Γ also stand for the longer waves that the mesh misses, so their shares, and those of the lowest frequencies, depend on the mesh.", "Tunnelling between branches is in the conductivity, and is left out of the shares of the heat and of the medians.", "An element's sites are numbered in the order in which the structure lists them.", "Wavevectors q are in the reciprocal axes of the conventional cell.", "The remaining notes are on the crystal's structure and ground state.", "The gap in r²SCAN is typically 20 to 30% too narrow, by our tests."], "values": {"conductivity_W_per_m_K": 5.3, "conductivity_by_axis_W_per_m_K": {"a": 5.0, "b": 4.2, "c": 5.8}, "principal_conductivities_W_per_m_K": [4.2, 5.0, 6.6], "isotopically_pure_conductivity_W_per_m_K": 5.3, "conductivity_in_100_nm_grains_W_per_m_K": 3.3, "conductivity_by_axis_within_one_100_nm_grain_W_per_m_K": {"a": 3.4, "b": 2.6, "c": 3.8}, "frequency_below_which_heat_is_carried_in_100_nm_grains_cm-1": {"50%": 66, "90%": 165}, "percent_of_heat_by_the_lowest_three_branches_in_100_nm_grains": 71, "lattice_thermal_diffusivity_mm2_per_s": 2.1, "isochoric_heat_capacity_MJ_per_m3_K": 2.47, "heat_carriers": {"median_free_path_nm": 54, "median_speed_km_per_s": 3.3, "median_lifetime_ps": 14, "percent_of_heat_capacity_that_carries_half_the_heat": 0.44}, "frequency_below_which_heat_is_carried_cm-1": {"50%": 54, "90%": 133}, "percent_of_heat_by_frequency_cm-1": {"0 to 40": 32, "40 to 60": 26, "60 to 80": 20, "80 to 100": 7, "100 to 120": 4, "120 to 140": 3, "140 to 160": 2, "160 to 180": 2, "over 180": 5}, "percent_of_heat_by_branch": {"1": 29, "2": 33, "3": 20, "4": 3, "5": 2, "6": 2, "7 to 48": 11}, "modes_that_carry_the_most_heat": [{"branch": 2, "at": "q = (0, 0, 1/5)", "equivalent_wavevectors": 2, "frequency_cm-1": 37, "speed_km_per_s": 4.0, "lifetime_ps": 60, "percent_of_heat": 3.9}, {"branch": 2, "at": "q = (0, 1/9, 1/5)", "equivalent_wavevectors": 4, "frequency_cm-1": 41, "speed_km_per_s": 3.5, "lifetime_ps": 38, "percent_of_heat": 3.1}, {"branch": 2, "at": "q = (0, 1/9, 0)", "equivalent_wavevectors": 2, "frequency_cm-1": 26, "speed_km_per_s": 3.7, "lifetime_ps": 69, "percent_of_heat": 3.0}, {"branch": 2, "at": "q = (1/9, 1/9, −1/45)", "equivalent_wavevectors": 4, "frequency_cm-1": 39, "speed_km_per_s": 3.9, "lifetime_ps": 30, "percent_of_heat": 2.9}, {"branch": 3, "at": "q = (1/9, 1/9, −2/9)", "equivalent_wavevectors": 4, "frequency_cm-1": 68, "speed_km_per_s": 6.1, "lifetime_ps": 11, "percent_of_heat": 2.8}, {"branch": 1, "at": "q = (0, 0, 1/5)", "equivalent_wavevectors": 2, "frequency_cm-1": 36, "speed_km_per_s": 3.7, "lifetime_ps": 47, "percent_of_heat": 2.7}, {"branch": 3, "at": "q = (0, 1/9, 0)", "equivalent_wavevectors": 2, "frequency_cm-1": 41, "speed_km_per_s": 5.6, "lifetime_ps": 26, "percent_of_heat": 2.6}, {"branch": 2, "at": "q = (1/9, 1/9, −2/9)", "equivalent_wavevectors": 4, "frequency_cm-1": 39, "speed_km_per_s": 3.6, "lifetime_ps": 29, "percent_of_heat": 2.5}], "heat_capacity_weighted_anharmonic_linewidth_percent_of_frequency": 2.6, "cubic_forces_at_classical_thermal_displacements_percent_of_harmonic": 17, "four_phonon_percent_of_heat_carrying_phonons_scattering": 11, "tunnelling_percent_of_conductivity": 7}, "structure": {"cell": {"a": 5.234, "b": 5.447, "c": 8.751, "beta": 126.93}, "sites": [["Na", "2a", 0, 0.1836, 0], ["Na", "2a", 0.2597, 0.3223, 0.7552], ["Zn", "2a", 0.496, 0.188, 0.5058], ["Si", "2a", 0.7392, 0.3128, 0.2532], ["O", "2a", 0.0711, 0.2092, 0.4471], ["O", "2a", 0.4563, 0.2896, 0.28], ["O", "2a", 0.6291, 0.1584, 0.0613], ["O", "2a", 0.7904, 0.3976, 0.7258]], "relaxed_in": "r²SCAN", "starting_structure": "a measured one from the Crystallography Open Database"}, "ground_state": {"method": "r²SCAN", "program": "dft", "energy_above_hull_meV_per_atom": 0, "magnetic_order": "none"}, "notes_on_the_results": {"notes": ["The direction of the lowest principal value lies along b.", "The conductivity would be 13% higher without four-phonon scattering, and unchanged in the relaxation-time approximation.", "Our own correction for the longest sound waves, which phono3py's mesh samples poorly, gives 18% of the conductivity.", "The grains' walls are taken to scatter every phonon. The conductivity in grains includes 0.36 W/(m K) of tunnelling, which was calculated again with the walls' scattering added to the modes' widths. The values by axis within one grain include tunnelling.", "Tunnelling isn't calculated again for the mean values without four-phonon scattering and with one isotope of each element, but is held at 0.36 W/(m K).", "By the fitted force constants, the lowest optical mode at Γ is 100 cm⁻¹, with 47% of its kinetic energy on Zn, 30% on O (12% on O1) and 19% on Na (15% on Na1); and the lowest mode of the waves that double the cell, at q = (1/2, 0, 0), is 59 cm⁻¹, with 40% of its kinetic energy on O (15% on O4), 37% on Na (21% on Na2 and 16% on Na1) and 22% on Zn. A mode can be low because its atoms are heavy, so these shares needn't show which atom is held most loosely.", "A separate calculation of its harmonic spectrum, by frozen waves, found no imaginary mode at its own wavevectors."]}, "run_times": {"this_property": ["Drawing of randomly displaced supercells: 5 s on 4 vCPUs (AMD EPYC).", "r²SCAN single point, 141 runs: from 7 s (48 atoms, 6 k-points) to 61 s (80 atoms, 6 k-points) on 4 vCPUs, summing to 49 min.", "r²SCAN single point, 5 runs: from 6 s (80 atoms, 4 k-points) to 10 s (80 atoms, 2×2×2 k-mesh) on 16 vCPUs, summing to 40 s.", "r²SCAN DFPT permittivity and Born charges with their ground state (16 atoms, 54 k-points, further k-points of its own for the field's response): 32 s on 4 vCPUs (Intel Xeon 6975P-C).", "phono3py and FourPhonon, phonon Boltzmann transport with three-phonon scattering and randomly sampled four-phonon processes, after a fit of force constants to given forces (16 atoms, 405 three-phonon q-points): 11 min on 16 vCPUs (AMD EPYC).", "Together these used 6.5 vCPU-hours."]}}